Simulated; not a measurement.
{"formula": "CuGeAsS", "space_group": "R3m", "property": "point defect", "of": {"defect": "Sb on Ge's site"}, "method": {"name": "r²SCAN supercell at one k-point, searched from several starting structures in PBEsol, corrected for its size, and set against HSE06's band edges", "program": "VASP 6.6.1, with our DFT code for the band edges and the permittivity, and pydefect 0.10.1 for the correction", "known_error": "Twenty donors' levels were 0.15 eV from measured ones on average, but the seven deeper than 0.1 eV were 0.4 off and the worst 1.4; formation energies were 0.5 eV off for Schottky and Frenkel pairs, nearly all in halides, and a like calculation of neutral oxygen vacancies was 0.8 eV off; those tests had no host whose gap r²SCAN closes."}, "notes": ["Charges from +1 to −1 were calculated, in a supercell of 48 atoms whose images lie 10.2 Å apart. There, at one mean-value k-point, away from Γ, VASP relaxed ten defect structures with PBEsol, and then, with r²SCAN, the best at each charge that the defect held. A relaxation stops, often at its first step in the second functional, once it is predicted to gain under 4 meV more in the first or 8 meV in the second, and that gain is counted. One that runs out of steps may have up to 50 meV left. The size correction (after Kumagai and Oba) uses a static permittivity of 11.7 to 11.8 by axis, from our DFT code's perturbation theory with r²SCAN. That functional gives this crystal next to no gap, so the permittivity is a rough one, from a coarse k-mesh that avoids the points of high symmetry, and with the response to a field in HSE06.", "Only the nearest neighbours are listed, so longer bonds may be left out.", "The remaining notes are on the crystal's structure and ground state.", "r²SCAN puts Cu's and Ag's filled d levels too high, so such a compound's gap is typically 0.6 to 1.1 eV too narrow, and can close."], "caution": "Some of these results are doubtful; see the notes after them.", "structure": {"cell": {"a": 3.843, "c": 18.811}, "sites": [["Cu", "3a", 0, 0, 0], ["Ge", "3a", 0, 0, 0.4823], ["As", "3a", 0, 0, 0.8728], ["S", "3a", 0, 0, 0.3642]], "relaxed_in": "r²SCAN", "starting_structure": "a calculated one from the Alexandria database"}, "values": {"host_band_gap_eV": 0.39, "stable_charges": [1, 0], "further_charges_may_be_stable": true, "transition_levels": [{"charges": "+1/0", "above_valence_band_eV": null, "below_conduction_band_eV": null}], "formation_energy_with_fermi_level_at_valence_band_top_eV": {"+1": 0.77, "0": null, "-1": 1.83}, "formation_energy_with_fermi_level_in_mid_gap_eV": 0.96, "growth_for_these_energies": {"favours_the_defect": "most", "chemical_potentials_from_elements_at_0_K_eV": {"Sb": 0.0, "Ge": -0.25}, "in_equilibrium_with": ["elemental Cu", "elemental Sb", "solid Cu₃GeS₄ from Alexandria", "solid CuAs₁₀ (structure by analogy)"]}}, "ground_state": {"method": "r²SCAN", "program": "our DFT code", "energy_above_hull_meV_per_atom": 0, "magnetic_order": "none"}, "notes_on_the_results": {"notes": ["Aligned by the mean electrostatic potential, HSE06's valence-band top lies 0.51 eV below r²SCAN's, and its conduction-band bottom 0.10 eV below r²SCAN's, whose bands overlap by 0.02 eV with the supercell's settings. Since its bands meet or nearly do, r²SCAN's edges needn't be the same states as HSE06's, so whatever rests on them is rough. Unless it is said below, a deep level stays put while those edges move, so its depth changes by that edge's shift.", "The level (+1/0) isn't settled: at a charge of 0, not every starting structure settled in the search for a distortion that traps its electron. It isn't known whether the defect can turn negative.", "At a charge of +1, it has 1 S at 2.39 Å and 3 As at 2.61 to 2.64 Å, where Ge had 1 S at 2.22 Å and 3 As at 2.47 Å.", "At a charge of −1 it or the atoms near it can rearrange, but the best such structure that was found misses being stable by 0.30 eV where it comes nearest: it has 1 S at 2.68 Å, 3 As at 2.78 Å and 2 Cu at 3.15 Å, where Ge had 1 S at 2.22 Å and 3 As at 2.47 Å, and lies 0.5 Å off the site, and one S atom has moved 0.9 Å away from the defect's site.", "These further numbers aren't settled. By r²SCAN's own states, at +1, 0 and −1, (+1/0) lies 0.03 eV inside the conduction band.", "These numbers aren't settled, and are only for information. With the Fermi level at the valence-band top, the formation energy came out at 1.14 eV or less at a charge of 0. A bound isn't a run's energy, but that of the next charge with a weakly bound carrier added."]}, "run_times": {"this_property": ["Our DFT code, r²SCAN single point, 2 runs (4 atoms): 3 s (108 k-points) and 12 s (2,916 k-points) on 4 vCPUs (AMD EPYC).", "Our DFT code, HSE06 single point with band energies, 3 runs (4 atoms, 196 k-points): from 29 s to 47 s (both of those: bands at 3 k-points) on 16 vCPUs (AMD EPYC), summing to 1.9 min.", "Our DFT code, HSE06 single point (4 atoms, 196 k-points): 29 s on 16 vCPUs (AMD EPYC).", "Our DFT code, r²SCAN single point with band energies (4 atoms, 256 k-points, bands at 4 k-points): 7 s on 4 vCPUs (AMD EPYC).", "Our DFT code, r²SCAN DFPT permittivity and Born charges with their ground state, stopped by an error (4 atoms, 108 k-points): 5 s on 16 vCPUs (AMD EPYC).", "Our DFT code, HSE06 DFPT permittivity and Born charges with their ground state (4 atoms, 108 k-points): 8.4 min on 16 vCPUs (AMD EPYC).", "Our DFT code, r²SCAN DFPT Γ-point phonons with their ground state (4 atoms, 108 k-points): 3.8 min on 4 vCPUs (AMD EPYC).", "pydefect, finite-size charge corrections, 9 runs: 1 to 3 s each on 4 vCPUs (AMD EPYC), summing to 19 s.", "Its runs, timed or not, include those on the perfect crystal, and any on an element, but not those behind its hull of competing phases."]}}